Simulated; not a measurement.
{"formula": "CaZnSi2O6", "space_group": "C2/c", "property": "quasiparticle band gap", "method": {"name": "G₀W₀ from r²SCAN with the DFT code's correction for the incomplete basis and the self-energy's off-diagonal terms, without phonons or spin–orbit coupling, but for the values that name the coupling", "program": "The DFT code, with the basis correction and the off-diagonal terms from", "known_error": "In our tests on 8 compounds of Zn, G₀W₀ from r²SCAN with the basis correction and the self-energy's diagonal alone missed 4 measured band gaps by 0.3 eV on average (by 11% in the median) and by 0.6 at worst, and was too wide in 3 and too narrow in 1. It lay from 0.13 eV below to 1.20 eV above the 4 measured optical gaps, which excitons can lower, and differed from them by 18% in the median. Spin–orbit coupling was included in those tests. This record also has the off-diagonal terms, which usually narrow the gaps of Zn's oxides. With them and with spin–orbit coupling, in 3 compounds of Zn, G₀W₀ from r²SCAN missed 3 measured band gaps by 0.2 eV on average (by 9% in the median) and by 0.3 at worst, and was too wide in 2 and too narrow in 1."}, "notes": ["For the gap with spin–orbit coupling, each band edge is moved as the coupling moves it in r²SCAN.", "Excitons absorb light below this gap: by some tens of meV in a covalent semiconductor, by up to several tenths of an eV in an oxide, and by 1 to 4 eV where molecular ions or separate groups, such as NO₂⁻ or VO₄³⁻, hold them.", "Coordinates of k are in the reciprocal axes of the conventional cell."], "values": {"band_gap_eV": 7.46, "gap_type": "indirect", "valence_top_at": "near k = (0, 0.58, 0)", "conduction_bottom_at": "Γ", "least_direct_gap_eV": 7.68, "least_direct_gap_at": "Γ", "numerical_error_eV": 0.25, "quasiparticle_weight_at_valence_top": 0.8, "quasiparticle_weight_at_conduction_bottom": 0.86, "gap_between_the_same_states_in_r²SCAN_eV": 4.98, "gap_between_the_same_states_with_bare_exchange_eV": 15.4, "band_gap_with_spin_orbit_eV": 7.46, "least_direct_gap_with_spin_orbit_eV": 7.68}, "structure": {"cell": {"a": 9.815, "b": 8.95, "c": 5.256, "beta": 105.93}, "sites": [["Ca", "4e", 0, 0.2009, 0.25], ["Zn", "4e", 0, 0.5943, 0.25], ["Si", "8f", 0.2136, 0.0927, 0.7699], ["O", "8f", 0.1164, 0.4111, 0.1439], ["O", "8f", 0.1396, 0.2492, 0.6775], ["O", "8f", 0.1499, 0.0186, 0.005]], "relaxed_in": "r²SCAN", "starting_structure": "a measured one from the Crystallography Open Database"}, "ground_state": {"method": "r²SCAN", "program": "dft", "energy_above_hull_meV_per_atom": 10, "band_gap_eV": 4.98, "magnetic_order": "none"}, "notes_on_the_results": {"notes": ["On 32 k-points, with the screening and the empty bands cut off at 100 eV, G₀W₀'s gap is an unconverged 7.03 eV between the two states that form the edges with the basis correction, but before the bands mix. Extrapolating the mesh, from 16 and 32 points, changes that by −0.01 eV. The DFT code's own correction for the incomplete basis, taken from two further runs on that finer mesh, one without it and one with it and with the program's own choice of bands and screening cutoff, changes it by +0.55 eV. The self-energy's off-diagonal terms, which let the bands mix, are from one more run on that mesh, and change the gap by −0.10 eV. An edge lies between the mesh's points, where the correction is interpolated. The numerical error is about ±0.25 eV, mostly from the basis. The basis's share of that error isn't measured for this crystal, but is taken as 40% of the correction, and at least 0.25 eV. That of the mixing isn't estimated, and is left out.", "Where r²SCAN mixes Zn's filled 3d levels into the valence top, the off-diagonal terms can undo part of that and raise the top, though no second code has checked by how much.", "The weights Z, the gaps between the same states and any remark on the bands' order are for the states before they mix.", "The compact d levels of Zn converge very slowly with the basis in GW, so where they form a band edge, the gap rests on the DFT code's correction for that basis, and may be off by a few tenths of an eV. Its accuracy isn't established for Zn, where the error may be larger.", "Spin–orbit coupling changes r²SCAN's gap by under 0.02 eV.", "The quasiparticle equation is linearised, but for the off-diagonal terms' effect, which is the difference between its roots with and without them. The weights Z are from the runs without the basis correction.", "The DFT code gives the quasiparticle levels and their correction for the basis, and our own scripts extrapolate them in k-points and interpolate them onto a denser mesh of k-points."]}, "run_times": {"this_property": ["G₀W₀@r²SCAN quasiparticle energies with their ground state (20 atoms, 16 k-points, 570 bands, 100 eV screening cutoff): 32 s on 4 vCPUs (Intel Xeon).", "G₀W₀@r²SCAN quasiparticle energies with their ground state (20 atoms, 32 k-points, 570 bands, 100 eV screening cutoff): 19 s on 16 vCPUs (AMD EPYC).", "r²SCAN single point with band energies, 2 runs (20 atoms, 45 k-points): 11 s (bands at 9 k-points) and 11 s (bands at 1 k-point) on 4 vCPUs (Intel Xeon 6975P-C).", "G₀W₀@r²SCAN quasiparticle energies without the basis correction, with their ground state (20 atoms, 32 k-points, 570 bands, 100 eV screening cutoff): 72 s on 4 vCPUs (Intel Xeon).", "G₀W₀@r²SCAN quasiparticle energies with the basis correction, with their ground state (20 atoms, 32 k-points, 365 bands, 100 eV screening cutoff): 78 s on 4 vCPUs (Intel Xeon).", "G₀W₀@r²SCAN quasiparticle energies with the basis correction and off-diagonal terms, with their ground state (20 atoms, 32 k-points, 365 bands, 100 eV screening cutoff): 1.8 min on 4 vCPUs (Intel Xeon).", "r²SCAN+SOC single point with band energies (20 atoms, 45 k-points, with a search for the band edges over many further k-points): 12 s on 16 vCPUs (AMD EPYC).", "Together these used 29 vCPU-minutes."]}}